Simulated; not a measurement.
{"formula": "In7GeIrO8", "space_group": "F-43m", "property": "refractive index and optical absorption", "method": {"name": "r²SCAN by independent particles, moved to HSE06's gap, without excitons, local fields, phonons or spin–orbit coupling", "program": "dft", "known_error": "In our tests on 54 crystals with direct gaps over 1.2 eV, it missed the refractive index measured below the gap by 3% on average, while Abbe numbers were about a quarter too high, and absorption near the edge was often only half the measured."}, "notes": ["The onsets share the error of HSE06's gap. We have no test on such crystals, and in our tests on nine compounds of Pd, Pt or Ir without moments, none an oxide, fluoride or chloride, HSE06 missed the measured gap by 0.3 eV on average, either way.", "The remaining notes are on the crystal's structure and ground state.", "The gap of an oxide of Zn, Cd, In or tetravalent Sn in r²SCAN is often half the real one."], "caution": "Some of these results are doubtful; see the notes after them.", "values": {"refractive_index_at_long_wavelengths": 2.51, "electronic_permittivity": 6.32, "refractive_index_at_589_nm": 2.68, "abbe_number": null, "onset_of_direct_absorption_at_1_per_μm_eV": 1.46, "onset_above_band_gap_eV": 0.07, "onset_of_direct_absorption_at_10_per_μm_eV": 2.74, "direct_absorption_at_589_nm_per_μm": 6.7, "efficiency_of_an_ideal_solar_cell_0.5_μm_thick_by_direct_absorption_percent": 30.1}, "structure": {"cell": {"a": 10.162}, "sites": [["In", "4a", 0, 0, 0], ["In", "24g", 0.5006, 0.25, 0.25], ["Ge", "4b", 0.5, 0.5, 0.5], ["Ir", "4c", 0.25, 0.25, 0.25], ["O", "16e", 0.6011, 0.6011, 0.6011], ["O", "16e", 0.8796, 0.8796, 0.8796]], "relaxed_in": "r²SCAN", "starting_structure": "a calculated one from the Materials Project"}, "ground_state": {"method": "r²SCAN", "program": "dft", "energy_above_hull_meV_per_atom": 0, "magnetic_order": "none"}, "notes_on_the_results": {"notes": ["Every transition is moved up by 0.59 eV, which makes the least direct gap 1.45 eV, as in HSE06. The band gap in HSE06 is 1.39 eV, and without phonons nothing is absorbed between the two.", "The transition across r²SCAN's least direct gap, at Γ, is allowed: its Kane energy 2|p|²/m is 5.6 eV, as a mean over polarisations. That is summed over the 3 transitions within about 0.03 eV of the lowest.", "Up to 8 eV, the mean ε₂, smoothed, has peaks of 4.6 at 3.2 eV, 5.3 at 3.9 eV, 6.3 at 4.6 eV and 6.5 at 7.1 eV.", "Light of 589 nm lies above the direct gap, so the index there is the real part of a complex one, which we haven't tested and which can change fast with the wavelength. The index rises by 0.0046 from 656 to 486 nm, for an Abbe number of 361.9, which doesn't count, since the crystal absorbs at or near those wavelengths.", "Sunlight (AM1.5G) offers 33.4 mA/cm² above the band gap of 1.39 eV, of which a film 500 nm thick on a mirror, with no reflection at its front, absorbs 30.1. With only the radiative loss of a perfect absorber with that gap, a film's efficiency would be 30.1%.", "Spin–orbit coupling, which is left out, narrows the least direct gap by 0.10 eV, and may move the onsets by as much."]}, "run_times": {"this_property": ["HSE06 single point (17 atoms, 4×4×4 k-mesh): 25 s on 16 vCPUs (AMD EPYC).", "r²SCAN single point with independent-particle optics, 2 runs (17 atoms, 5×5×5 k-mesh): 18 s (1 k-point for the optics, 28 empty bands) and 3.8 min (60 empty bands) on 4 vCPUs (AMD EPYC).", "Together these used 23 vCPU-minutes."]}}